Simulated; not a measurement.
{"formula": "MgZrTeO6", "space_group": "P-31c", "property": "refractive index and optical absorption", "method": {"name": "r²SCAN by independent particles, moved to HSE06's gap, without excitons, local fields, phonons or spin–orbit coupling", "program": "dft", "known_error": "In our tests on 54 crystals with direct gaps over 1.2 eV, it missed the refractive index measured below the gap by 3% on average, while Abbe numbers were about a quarter too high, and absorption near the edge was often only half the measured."}, "notes": ["If p, d or f levels of Te form a band edge, spin–orbit coupling mixes them, which can brighten a weak or forbidden transition, though not one that parity forbids, and can shrink the spread between polarisations.", "The remaining notes are on the crystal's structure and ground state.", "The gap in r²SCAN is typically 20 to 30% too narrow, by our tests."], "structure": {"cell": {"a": 5.279, "c": 8.945}, "sites": [["Mg", "2b", 0, 0, 0], ["Zr", "2c", "1/3", "2/3", 0.25], ["Te", "2d", "2/3", "1/3", 0.25], ["O", "12i", 0.0252, 0.3624, 0.6321]], "relaxed_in": "r²SCAN", "starting_structure": "a calculated one from the Alexandria database"}, "values": {"refractive_index_at_long_wavelengths": 1.91, "electronic_permittivity": 3.66, "refractive_index_at_589_nm": 1.95, "refractive_index_at_589_nm_by_polarisation": {"across c": 1.99, "along c": 1.85}, "birefringence_at_long_wavelengths": 0.136, "birefringence_at_589_nm": 0.145, "abbe_number": 39, "onset_of_direct_absorption_at_1_per_μm_eV": 4.85, "onset_above_band_gap_eV": 0.1, "onset_of_direct_absorption_at_10_per_μm_eV": 5.32, "direct_absorption_at_589_nm_per_μm": 0, "efficiency_of_an_ideal_solar_cell_0.5_μm_thick_by_direct_absorption_percent": 0.0}, "ground_state": {"method": "r²SCAN", "program": "dft", "energy_above_hull_meV_per_atom": 115, "magnetic_order": "none"}, "notes_on_the_results": {"notes": ["Every transition is moved up by 1.10 eV, which makes the least direct gap 4.75 eV, as in HSE06. That is also its band gap.", "The transition across r²SCAN's least direct gap, at Γ, is weak: its Kane energy 2|p|²/m is 0.79 eV, as a mean over polarisations (0.13 across c and 2.1 along c). That is summed over the 3 transitions within about 0.03 eV of the lowest. The first transition at that point whose mean Kane energy is 1 eV or more lies 0.84 eV higher.", "Some polarisation reaches 1 per μm at 4.77 eV, and at 5.05 eV all of them do, a spread of 0.28 eV. By axis, it is first reached at 5.05 eV across c and 4.77 eV along c.", "Up to 12 eV, the mean ε₂, smoothed by 0.1 eV, has peaks of 2.1 at 6.0 eV, 2.9 at 7.0 eV and 7.2 at 10.5 eV.", "The onsets share the error of HSE06's gap. In our tests on crystals other than halides to which it gave 4 to 6 eV, HSE06 missed 14 measured band gaps by 0.4 eV on average, nearly always too narrow, and 28 edges of absorption by as much, either way."]}, "run_times": {"this_property": ["HSE06 single point with band energies (18 atoms, 24 k-points, bands at 4 k-points): 14 s on 16 vCPUs (AMD EPYC).", "r²SCAN single point with independent-particle optics (18 atoms, 81 k-points, 134 bands, k·p interpolation between the k-points): 48 s on 4 vCPUs (AMD EPYC).", "r²SCAN single point with independent-particle optics (18 atoms, 81 k-points, 1 k-point for the optics, 40 empty bands): 14 s on 4 vCPUs (AMD EPYC).", "Together these used 7.9 vCPU-minutes."]}}